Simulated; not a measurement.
{"formula": "Ca5Au2Bi", "space_group": "I4/mcm", "property": "plasma frequency and Fermi velocity", "method": {"name": "r²SCAN", "program": "The DFT code and BoltzTraP2 26.3.1", "known_error": "In our tests on 28 metals, its plasma frequencies missed the measured ones by 13% in the median and were mostly too high, most of all in the magnets Fe and FeSn, at 1.7 and 2.6 times the measured."}, "notes": ["BoltzTraP2 interpolated the bands from 2223 irreducible k-points. The sums over the Fermi surface are at 300 K, without spin–orbit coupling. The plasma frequency is Drude's, unscreened. All electrons are taken to have one mean free path λ, which isn't calculated. Correlations that make electrons heavier are left out.", "These are the figures of the magnetic order that is given, and can change much with that order."], "caution": "The crystal's structure or ground state is in some doubt; see the notes after the results.", "values": {"plasma_frequency_eV": 2.14, "rms_fermi_velocity_1e5_m_per_s": 3.29, "resistivity_times_mean_free_path_1e-16_ohm_m2": 37.6, "lowest_plasma_frequency_eV": 2.06, "highest_plasma_frequency_eV": 2.17, "resistivity_times_mean_free_path_along_best_axis_1e-16_ohm_m2": 36.4, "resistivity_times_mean_free_path_along_worst_axis_1e-16_ohm_m2": 40.4, "spin_polarisation_of_current_percent": 16}, "structure": {"cell": {"a": 8.026, "c": 14.677}, "sites": [["Ca", "4c", 0, 0, 0], ["Ca", "16l", 0.1687, 0.6687, 0.1369], ["Au", "8h", 0.3726, 0.8726, 0], ["Bi", "4a", 0, 0, 0.25]], "relaxed_in": "r²SCAN", "starting_structure": "a calculated one, made by putting other elements into a structure from the Materials Project or the Crystallography Open Database and relaxing it with the learned potential PET-OMat"}, "ground_state": {"method": "r²SCAN", "program": "dft", "energy_above_hull_meV_per_atom": 19, "magnetic_order": "ferromagnetic"}, "notes_on_the_results": {"notes": ["The plasma frequency is 2.17 eV in the ab plane and 2.06 along c, with a root mean square of 2.14.", "The resistivity times λ is 36.4 × 10⁻¹⁶ Ω m² in the ab plane and 40.4 along c, with a harmonic mean of 37.6.", "The mean plasma frequency is 1.63 eV for the majority spin and 1.38 eV for the minority spin, which add in squares. In these sums the two spins have 0.29 and 0.19 states per eV and atom, with root-mean-square velocities of 3.22 and 3.38 × 10⁵ m/s. With one relaxation time, the current's spin polarisation is 16%, in favour of the majority spin.", "The remaining notes are on the crystal's structure and ground state.", "DFT often gives a metal weak moments that the real one lacks, so this one's may not be real."]}, "run_times": {"this_property": ["r²SCAN single point with band energies, 15 runs (16 atoms, 200 k-points, spin-polarised): from 28 s (bands at 27 k-points) to 2.5 min (bands at 320 k-points) on 16 vCPUs (AMD EPYC), summing to 24 min.", "BoltzTraP2, band interpolation and Boltzmann transport, 6 runs (16 atoms, 16 bands): from 3 s (27 irreducible k-points) to 36 s (2,223 irreducible k-points) on 4 vCPUs (Intel Xeon), summing to 58 s.", "Together these used 6.6 vCPU-hours."]}}